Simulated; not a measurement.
{"formula": "GaAs", "space_group": "F-43m", "property": "point defect", "of": {"defect": "Si on As's site"}, "method": {"name": "HSE06 supercell at one k-point, with the atoms relaxed from where r²SCAN left them after a search in PBEsol, and corrected for its size, with r²SCAN's changes of energy in a larger supercell of 128 atoms", "program": "VASP 6.6.1, with our DFT code for the band gap and the permittivities, our DFT code for the step to the valence-band top, and pydefect 0.10.1 for the correction", "known_error": "Only two deep acceptors' levels were checked, which were 0.06 and 0.13 eV deeper than measured; those tests had no larger supercell and no relaxation in the hybrid. This method failed a later check on impurities of many sorts, though it would have passed without the cases in Ge. It missed 11 of 52 measured levels, and we allowed at most a fifth. With each missed one put at a band edge, it was off by 17% of the gap on average, and a guess of mid-gap by 24%. That leaves out 54 more, which it hadn't settled or hadn't been run for. Of the 33 in hosts other than Ge it missed 2, and was off by 9%, against that guess's 24%. Any check of this hybrid's levels against measurement, here or in the notes, used r²SCAN's step from the supercell's highest filled level to the valence-band top. None was repeated with the hybrid's own step, which is used here. That step is calculated in our DFT code, and is taken to be the same in VASP."}, "notes": ["Charges from +1 to −1 were calculated, in a supercell of 54 atoms whose images lie 12.0 Å apart. There, at one mean-value k-point, away from Γ, VASP relaxed six defect structures with PBEsol, and then, with r²SCAN, the best at each charge that the defect held. A relaxation stops, often at its first step in the second functional, once it is predicted to gain under 4 meV more in the first or 8 meV in the second, and that gain is counted. One that runs out of steps may have up to 50 meV left. The size correction (after Kumagai and Oba) uses a static permittivity of 13.6.", "Only the nearest neighbours are listed, so longer bonds may be left out."], "caution": "Some of these results are doubtful; see the notes after them.", "values": {"host_band_gap_eV": 1.35, "stable_charges": [0, -1], "transition_levels": [{"charges": "0/-1", "above_valence_band_eV": null, "below_conduction_band_eV": null}]}, "structure": {"cell": {"a": 5.666}, "sites": [["Ga", "4a", 0, 0, 0], ["As", "4c", 0.25, 0.25, 0.25]], "relaxed_in": "r²SCAN", "starting_structure": "a measured one from the Crystallography Open Database"}, "ground_state": {"method": "r²SCAN", "program": "our DFT code", "energy_above_hull_meV_per_atom": 0, "magnetic_order": "none"}, "notes_on_the_results": {"notes": ["VASP then relaxed the perfect cell and two of the defect's structures in HSE06, on the same lattice. The perfect cell's atoms hardly moved. The valence-band top is the perfect cell's highest level, moved by HSE06's own step from its k-point to the true top, and the gap of 1.4 eV is HSE06's by our DFT code. The step from the perfect cell's highest filled level to the valence-band top is 0.21 eV, by two HSE06 runs in our DFT code on r²SCAN's structures: the perfect supercell at its one k-point, and the crystal's own cell on a k-mesh. Having only one k-point shifts that level, usually downwards through the exact exchange, and counting the step from it cancels that error.", "A carrier is widely spread in the hybrid. In so small a cell its exchange with itself and the size correction then make its level too deep, so that isn't settled. In our tests such acceptors came out 0.15 to 0.35 eV deeper than measured.", "With r²SCAN, VASP also relaxed the states that are stable or nearly so in a larger supercell, of 128 atoms whose images lie 16.0 Å apart, and corrected them likewise. That changed their energies by 0.00 eV at −1. HSE06 wasn't run in that cell, and its energies at those charges are given the same changes.", "As the Fermi level rises through the gap, the defect's charge goes from 0 to −1. (0/−1) isn't settled, and came out 0.18 eV above the valence-band top and 1.18 eV below the conduction-band bottom. No positive state was found to be stable in the gap.", "Counting from the valence-band top, the study from r²SCAN's energies, in the same gap, has (0/−1) shallow, about 0.031 eV from the valence-band top by a hydrogen-like model.", "At a charge of −1, it has 4 Ga at 2.37 Å, where As had 4 Ga at 2.45 Å. At a charge of 0, with one unpaired electron and 33% of the atoms' spin on one Si, two As and two Ga, it has 4 Ga at 2.37 to 2.41 Å, where As had 4 Ga at 2.45 Å.", "The defect's own relaxation in HSE06 gained 0.01 eV at 0 and 0.00 eV at −1. At a charge of 0 a carrier has a wide orbital, which in so small a cell gains up to 0.11 eV too much by exchange with itself, so it may be bound that much less.", "The following capture's numbers are only for information, and aren't settled, since its level isn't. At a charge of 0 the defect can capture an electron from the conduction-band bottom, which frees 1.18 eV. The atoms then move, by 0.9 amu^½ Å in mass-weighted distance, and give 0.08 eV to phonons, so the emission peaks at 1.10 eV. Of that relaxation, 0.03 eV is the correction for the cell's size, mostly for the ions' polarisation beyond it. The motion and its forces are only those within the cell. They relax too little within the cell for the phonons' energy to be told from noise, but by a classical estimate the band is 0.15 eV wide at half its height at 300 K. As it came, that energy is 33 meV, for a Huang–Rhys factor of 2.3, which is only for information. The two states' parabolas cross 4.0 eV up, which is the classical barrier to capture without light. Any error in HSE06's gap passes into these energies.", "The remaining notes are on the crystal's structure and ground state.", "At its size, the gap in r²SCAN is typically 20 to 40% too narrow, by our tests, and can be under half the real one."]}, "run_times": {"this_property": ["Our DFT code, r²SCAN single point (2 atoms, 6×6×6 k-mesh): 3 s on 4 vCPUs (AMD EPYC).", "Our DFT code, HSE06 single point with band energies (2 atoms, 7×7×7 k-mesh, bands at 1 k-point): 8 s on 16 vCPUs (AMD EPYC).", "Our DFT code, r²SCAN single point with band energies (2 atoms, 7×7×7 k-mesh, bands at 4 k-points): 4 s on 4 vCPUs (AMD EPYC).", "Our DFT code, r²SCAN DFPT Γ-point phonons, permittivity and Born charges with their ground state (2 atoms, 8×8×8 k-mesh, 8×8×8 k-mesh for the density and further k-points of its own for the field's response): 16 s on 4 vCPUs (Intel Xeon).", "pydefect, finite-size charge corrections, 10 runs: 2 to 3 s each on 4 vCPUs (AMD EPYC), summing to 27 s.", "Our DFT code, HSE06 single point of the perfect supercell for the step to the valence-band top (54 atoms, 1 k-point): 38 s on 16 vCPUs (Intel Xeon).", "Our DFT code, HSE06 single point with band edges for the step to the valence-band top (2 atoms, 576 k-points): 17 s on 16 vCPUs (Intel Xeon).", "Its runs, timed or not, include those on the perfect crystal, and the semilocal search for the defect's structures."]}}